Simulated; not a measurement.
{"formula": "FeRh7", "space_group": "Fm-3m", "property": "altermagnetism and spin splitting", "method": {"name": "r²SCAN", "program": "dft", "known_error": "Its classing of a given order agreed with a second analysis for all 137 antiferromagnets in our tests, so it is as sure as the calculated order and structure."}, "notes": ["The remaining notes are on the crystal's structure and ground state.", "r²SCAN can give a metal moments that are too large, or that the real one lacks, and can choose the wrong order."], "structure": {"cell": {"a": 7.579}, "sites": [["Fe", "4a", 0, 0, 0], ["Rh", "4b", 0.5, 0.5, 0.5], ["Rh", "24d", 0, 0.25, 0.25]], "relaxed_in": "r²SCAN", "starting_structure": "a calculated one from the Alexandria database"}, "values": {"is_altermagnet": false, "largest_spin_moment_within_a_sphere_μB": 3.47}, "ground_state": {"method": "r²SCAN", "program": "dft", "energy_above_hull_meV_per_atom": 0, "magnetic_order": "antiferromagnetic"}, "notes_on_the_results": {"notes": ["In the calculated order, spins are opposed in 2/3 of the Fe–Fe pairs at 5.36 Å and in none at 7.58 Å. The real crystal's pattern can be another.", "It isn't an altermagnet, since a translation takes one spin's atoms to the other's, which makes the two spins' bands the same at every k-point. None of the orders that were searched is one."]}}